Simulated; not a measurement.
{"formula": "La3AgGa", "space_group": "Cmcm", "property": "plasma frequency and Fermi velocity", "method": {"name": "r²SCAN", "program": "The DFT code and BoltzTraP2 26.3.1", "known_error": "In our tests on 28 metals, its plasma frequencies missed the measured ones by 13% in the median and were mostly too high, most of all in the magnets Fe and FeSn, at 1.7 and 2.6 times the measured."}, "notes": ["BoltzTraP2 interpolated the bands from 848 irreducible k-points. The sums over the Fermi surface are at 300 K, without spin–orbit coupling. The plasma frequency is Drude's, unscreened. All electrons are taken to have one mean free path λ, which isn't calculated. Correlations that make electrons heavier are left out.", "These are the figures of the magnetic order that is given, and can change much with that order.", "The remaining notes are on the crystal's structure and ground state.", "r²SCAN can give a metal moments that are too large, or that the real one lacks, and can choose the wrong order."], "caution": "The crystal's structure or ground state is in some doubt; see the notes after the results.", "structure": {"cell": {"a": 5.444, "b": 20.122, "c": 5.424}, "sites": [["La", "4c", 0, 0.0651, 0.25], ["La", "4c", 0, 0.2494, 0.25], ["La", "4c", 0, 0.4321, 0.25], ["Ag", "4c", 0, 0.6529, 0.25], ["Ga", "4c", 0, 0.845, 0.25]], "relaxed_in": "r²SCAN", "starting_structure": "a calculated one from the Alexandria database"}, "values": {"plasma_frequency_eV": 2.72, "rms_fermi_velocity_1e5_m_per_s": 3.1, "resistivity_times_mean_free_path_1e-16_ohm_m2": 22.8, "lowest_plasma_frequency_eV": 1.7, "highest_plasma_frequency_eV": 3.16, "resistivity_times_mean_free_path_along_best_axis_1e-16_ohm_m2": 17.6, "resistivity_times_mean_free_path_along_worst_axis_1e-16_ohm_m2": 48.2, "spin_polarisation_of_current_percent": -7}, "ground_state": {"method": "r²SCAN", "program": "dft", "energy_above_hull_meV_per_atom": 45, "magnetic_order": "ferromagnetic", "kind_of_order_is_decided_in_this_method": false}, "notes_on_the_results": {"notes": ["The plasma frequency is 3.16 eV along c, 3.06 along a and 1.70 along b, with a root mean square of 2.72.", "The resistivity times λ is 17.6 × 10⁻¹⁶ Ω m² along c, 18.4 along a and 48.2 along b, with a harmonic mean of 22.8.", "The mean plasma frequency is 1.86 eV for the majority spin and 1.99 eV for the minority spin, which add in squares. In these sums the two spins have 0.52 and 0.36 states per eV and atom, with root-mean-square velocities of 2.76 and 3.53 × 10⁵ m/s. With one relaxation time, the current's spin polarisation is 7%, in favour of the minority spin.", "The remaining notes are on the crystal's structure and ground state.", "The magnetic order is undecided, since the lowest states are too close to rank with confidence."]}, "run_times": {"this_property": ["r²SCAN single point with band energies, 8 runs (10 atoms, 384 k-points, spin-polarised): from 40 s (bands at 56 k-points) to 72 s (bands at 320 k-points) on 16 vCPUs (AMD EPYC), summing to 8.1 min.", "BoltzTraP2, band interpolation and Boltzmann transport, 4 runs (10 atoms): from 3 s (15 bands, 56 irreducible k-points) to 7 s (16 bands, 848 irreducible k-points) on 4 vCPUs (AMD EPYC), summing to 17 s.", "Together these used 2.2 vCPU-hours."]}}